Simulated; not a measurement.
{"series": "added HX (11.9 per nm², or 3/4 for each (1×1) cell of the unreconstructed face), on bare diamond(100), with symmetric dimers (2×1)", "what_changes": "the halogen X", "about": "These values are gathered from the members' own records, and the series may have further members that aren't given here. A pair of members is compared in the methods that have both. The methods disagree on it if two put it in opposite orders, each by more than any stated margin, and it's otherwise too close to tell if one is within that margin. Signs are counted likewise. A percentage is null where the mean size is within the margin. Agreement between methods doesn't show that they're right.", "quantities": [{"quantity": "the mean energy of HX(g) → HX(surface, split or whole), in eV", "methods_and_checks": ["r²SCAN+rVV10, on the lowest structures that a search on learned potentials and DFT's relaxations found. A mean or a change counts from the starting surface. RPBE, rev-vdW-DF2 and HSE06 are single points on the r²SCAN+rVV10 structures and lattice, and of those only rev-vdW-DF2 has dispersion. The cell keeps the untreated lattice, so a modified layer can be strained. Energies have no zero-point, thermal or spin–orbit terms, and none is a barrier. Against measurements, r²SCAN+rVV10 overbound atoms on metals by a mean 12% of their bonds (28% for halogens), where RPBE erred by 5%, and its shifts of levels were off by 38%. Both missed our marks. No binding energy was checked on a semiconductor."], "members": [{"member": "F", "note": "The added atoms lie on the surface, and break none of its back bonds. Still whole: 4 of the 12 HF.", "r²SCAN+rVV10": -2.32, "RPBE": -1.82, "rev-vdW-DF2": -2.14, "HSE06": -2.19}, {"member": "Cl", "note": "The added atoms lie on the surface, and break none of its back bonds. Still whole: 4 of the 12 HCl.", "r²SCAN+rVV10": -2.28, "RPBE": -1.59, "rev-vdW-DF2": -2.14, "HSE06": -2.04}], "agreement": {"margin": 0.03, "all methods": {"on_each_member's_sign": {"agree": 2, "disagree": 0}, "on_each_pair's_order": {"agree": 0, "disagree": 0, "too_close_to_tell": 1}}, "RPBE against r²SCAN+rVV10": {"on_each_member's_sign": {"agree": 2, "disagree": 0}, "on_each_pair's_order": {"agree": 1, "disagree": 0}, "mean_difference": 0.595, "mean_absolute_difference_as_percent_of_the_mean_size": 25.9, "mean_absolute_difference_in_changes_between_members_as_percent_of_their_mean_size": 475.0}, "rev-vdW-DF2 against r²SCAN+rVV10": {"on_each_member's_sign": {"agree": 2, "disagree": 0}, "on_each_pair's_order": {"agree": 0, "disagree": 0, "too_close_to_tell": 1}, "mean_difference": 0.16, "mean_absolute_difference_as_percent_of_the_mean_size": 7.0, "mean_absolute_difference_in_changes_between_members_as_percent_of_their_mean_size": 100.0}, "HSE06 against r²SCAN+rVV10": {"on_each_member's_sign": {"agree": 2, "disagree": 0}, "on_each_pair's_order": {"agree": 1, "disagree": 0}, "mean_difference": 0.185, "mean_absolute_difference_as_percent_of_the_mean_size": 8.0, "mean_absolute_difference_in_changes_between_members_as_percent_of_their_mean_size": 275.0}}}, {"quantity": "the rise of the vacuum level over the slab's inside, in eV", "methods_and_checks": ["r²SCAN+rVV10, on the lowest structures that a search on learned potentials and DFT's relaxations found. A mean or a change counts from the starting surface. RPBE, rev-vdW-DF2 and HSE06 are single points on the r²SCAN+rVV10 structures and lattice, and of those only rev-vdW-DF2 has dispersion. The cell keeps the untreated lattice, so a modified layer can be strained. Energies have no zero-point, thermal or spin–orbit terms, and none is a barrier. Against measurements, r²SCAN+rVV10 overbound atoms on metals by a mean 12% of their bonds (28% for halogens), where RPBE erred by 5%, and its shifts of levels were off by 38%. Both missed our marks. No binding energy was checked on a semiconductor."], "members": [{"member": "F", "r²SCAN+rVV10": 0.22, "RPBE": 0.15, "rev-vdW-DF2": 0.12, "HSE06": 0.28}, {"member": "Cl", "r²SCAN+rVV10": 0.26, "RPBE": 0.2, "rev-vdW-DF2": 0.07, "HSE06": 0.24}], "agreement": {"margin": 0.03, "all methods": {"on_each_member's_sign": {"agree": 2, "disagree": 0}, "on_each_pair's_order": {"agree": 0, "disagree": 1}}, "RPBE against r²SCAN+rVV10": {"on_each_member's_sign": {"agree": 2, "disagree": 0}, "on_each_pair's_order": {"agree": 1, "disagree": 0}, "mean_difference": -0.065, "mean_absolute_difference_as_percent_of_the_mean_size": 27.1, "mean_absolute_difference_in_changes_between_members_as_percent_of_their_mean_size": 25.0}, "rev-vdW-DF2 against r²SCAN+rVV10": {"on_each_member's_sign": {"agree": 2, "disagree": 0}, "on_each_pair's_order": {"agree": 0, "disagree": 1}, "mean_difference": -0.145, "mean_absolute_difference_as_percent_of_the_mean_size": 60.4, "mean_absolute_difference_in_changes_between_members_as_percent_of_their_mean_size": 225.0}, "HSE06 against r²SCAN+rVV10": {"on_each_member's_sign": {"agree": 2, "disagree": 0}, "on_each_pair's_order": {"agree": 0, "disagree": 1}, "mean_difference": 0.02, "mean_absolute_difference_as_percent_of_the_mean_size": 16.7, "mean_absolute_difference_in_changes_between_members_as_percent_of_their_mean_size": 200.0}}}, {"quantity": "the energy to take off CX(g), in eV", "methods_and_checks": ["r²SCAN+rVV10. Each value is one local removal from the lowest structure that a search found, with ligands from within 5 Å. What stays behind was only relaxed, so a value is an upper bound, and can jump by several eV between members with the atom that was within reach and how well its hole heals. All the methods share those structures, so their agreement doesn't make such a jump a trend in etching. None has been checked against a measurement. RPBE, rev-vdW-DF2 and HSE06 are single points on the r²SCAN+rVV10 structures and lattice, and of those only rev-vdW-DF2 has dispersion. The cell keeps the untreated lattice, so a modified layer can be strained. Energies have no zero-point, thermal or spin–orbit terms, and none is a barrier."], "members": [{"member": "F", "note": "Bonds cut: 3 C–C, 1 C–F and 1 F–H. It had 1 of its 1 ligand, but by the net change it left 1 of those behind, and took 1 from other atoms.", "r²SCAN+rVV10": 9.06, "RPBE": 8.11, "rev-vdW-DF2": 9.01, "HSE06": 9.31}, {"member": "Cl", "note": "Bonds cut: 3 C–C, 1 C–H and 1 Cl–H. It had none of its 1 ligand, and took 1 from other atoms.", "r²SCAN+rVV10": 7.69, "RPBE": 7.0, "rev-vdW-DF2": 7.79, "HSE06": 7.65}], "agreement": {"margin": 0.03, "all methods": {"on_each_member's_sign": {"agree": 2, "disagree": 0}, "on_each_pair's_order": {"agree": 1, "disagree": 0}}, "RPBE against r²SCAN+rVV10": {"on_each_member's_sign": {"agree": 2, "disagree": 0}, "on_each_pair's_order": {"agree": 1, "disagree": 0}, "mean_difference": -0.82, "mean_absolute_difference_as_percent_of_the_mean_size": 9.8, "mean_absolute_difference_in_changes_between_members_as_percent_of_their_mean_size": 19.0}, "rev-vdW-DF2 against r²SCAN+rVV10": {"on_each_member's_sign": {"agree": 2, "disagree": 0}, "on_each_pair's_order": {"agree": 1, "disagree": 0}, "mean_difference": 0.025, "mean_absolute_difference_as_percent_of_the_mean_size": 0.9, "mean_absolute_difference_in_changes_between_members_as_percent_of_their_mean_size": 10.9}, "HSE06 against r²SCAN+rVV10": {"on_each_member's_sign": {"agree": 2, "disagree": 0}, "on_each_pair's_order": {"agree": 1, "disagree": 0}, "mean_difference": 0.105, "mean_absolute_difference_as_percent_of_the_mean_size": 1.7, "mean_absolute_difference_in_changes_between_members_as_percent_of_their_mean_size": 21.2}}}, {"quantity": "the energy to take off CX₂(g), in eV", "methods_and_checks": ["r²SCAN+rVV10. Each value is one local removal from the lowest structure that a search found, with ligands from within 5 Å. What stays behind was only relaxed, so a value is an upper bound, and can jump by several eV between members with the atom that was within reach and how well its hole heals. All the methods share those structures, so their agreement doesn't make such a jump a trend in etching. None has been checked against a measurement. RPBE, rev-vdW-DF2 and HSE06 are single points on the r²SCAN+rVV10 structures and lattice, and of those only rev-vdW-DF2 has dispersion. The cell keeps the untreated lattice, so a modified layer can be strained. Energies have no zero-point, thermal or spin–orbit terms, and none is a barrier."], "members": [{"member": "F", "note": "Bonds cut: 3 C–C, 1 C–H and 2 C–F. It had none of its 2 ligands, and took 2 from other atoms.", "r²SCAN+rVV10": 8.34, "RPBE": 7.24, "rev-vdW-DF2": 8.28, "HSE06": 8.46}, {"member": "Cl", "note": "Bonds cut: 3 C–C, 1 C–H and 2 C–Cl. It had none of its 2 ligands, and took 2 from other atoms.", "r²SCAN+rVV10": 8.85, "RPBE": 6.86, "rev-vdW-DF2": 8.75, "HSE06": 8.62}], "agreement": {"margin": 0.03, "all methods": {"on_each_member's_sign": {"agree": 2, "disagree": 0}, "on_each_pair's_order": {"agree": 0, "disagree": 1}}, "RPBE against r²SCAN+rVV10": {"on_each_member's_sign": {"agree": 2, "disagree": 0}, "on_each_pair's_order": {"agree": 0, "disagree": 1}, "mean_difference": -1.54, "mean_absolute_difference_as_percent_of_the_mean_size": 18.0, "mean_absolute_difference_in_changes_between_members_as_percent_of_their_mean_size": 174.5}, "rev-vdW-DF2 against r²SCAN+rVV10": {"on_each_member's_sign": {"agree": 2, "disagree": 0}, "on_each_pair's_order": {"agree": 1, "disagree": 0}, "mean_difference": -0.08, "mean_absolute_difference_as_percent_of_the_mean_size": 0.9, "mean_absolute_difference_in_changes_between_members_as_percent_of_their_mean_size": 7.8}, "HSE06 against r²SCAN+rVV10": {"on_each_member's_sign": {"agree": 2, "disagree": 0}, "on_each_pair's_order": {"agree": 1, "disagree": 0}, "mean_difference": -0.055, "mean_absolute_difference_as_percent_of_the_mean_size": 2.0, "mean_absolute_difference_in_changes_between_members_as_percent_of_their_mean_size": 68.6}}}, {"quantity": "the energy to take off CX₄(g), in eV", "methods_and_checks": ["r²SCAN+rVV10. Each value is one local removal from the lowest structure that a search found, with ligands from within 5 Å. What stays behind was only relaxed, so a value is an upper bound, and can jump by several eV between members with the atom that was within reach and how well its hole heals. All the methods share those structures, so their agreement doesn't make such a jump a trend in etching. None has been checked against a measurement. RPBE, rev-vdW-DF2 and HSE06 are single points on the r²SCAN+rVV10 structures and lattice, and of those only rev-vdW-DF2 has dispersion. The cell keeps the untreated lattice, so a modified layer can be strained. Energies have no zero-point, thermal or spin–orbit terms, and none is a barrier."], "members": [{"member": "F", "note": "Bonds cut: 3 C–C, 1 F–H and 2 C–F. It had 1 of its 4 ligands, and took 3 from other atoms.", "r²SCAN+rVV10": 6.19, "RPBE": 5.14, "rev-vdW-DF2": 6.32, "HSE06": 6.17}, {"member": "Cl", "note": "Bonds cut: 3 C–C, 1 C–H, 3 C–Cl and 1 Cl–H. It had none of its 4 ligands, and took 4 from other atoms. With the rest in its lowest known form it would be 9.12 eV in r²SCAN+rVV10, by a run with a doubt.", "r²SCAN+rVV10": 9.73, "RPBE": 6.89, "rev-vdW-DF2": 9.57, "HSE06": 8.91}], "agreement": {"margin": 0.03, "all methods": {"on_each_member's_sign": {"agree": 2, "disagree": 0}, "on_each_pair's_order": {"agree": 1, "disagree": 0}}, "RPBE against r²SCAN+rVV10": {"on_each_member's_sign": {"agree": 2, "disagree": 0}, "on_each_pair's_order": {"agree": 1, "disagree": 0}, "mean_difference": -1.95, "mean_absolute_difference_as_percent_of_the_mean_size": 24.4, "mean_absolute_difference_in_changes_between_members_as_percent_of_their_mean_size": 50.6}, "rev-vdW-DF2 against r²SCAN+rVV10": {"on_each_member's_sign": {"agree": 2, "disagree": 0}, "on_each_pair's_order": {"agree": 1, "disagree": 0}, "mean_difference": -0.015, "mean_absolute_difference_as_percent_of_the_mean_size": 1.8, "mean_absolute_difference_in_changes_between_members_as_percent_of_their_mean_size": 8.2}, "HSE06 against r²SCAN+rVV10": {"on_each_member's_sign": {"agree": 2, "disagree": 0}, "on_each_pair's_order": {"agree": 1, "disagree": 0}, "mean_difference": -0.42, "mean_absolute_difference_as_percent_of_the_mean_size": 5.3, "mean_absolute_difference_in_changes_between_members_as_percent_of_their_mean_size": 22.6}}}]}